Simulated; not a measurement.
{"formula": "CaGa4O7", "space_group": "C2/c", "property": "point defect", "of": {"defect": "interstitial Ca"}, "method": {"name": "r²SCAN supercell at one k-point, searched from several starting structures in PBEsol, corrected for its size, and set against HSE06's band edges", "program": "VASP 6.6.1, with our DFT code for the band edges and the permittivity, and pydefect 0.10.1 for the correction"}, "notes": ["Charges from +2 to 0 were calculated, in a supercell of 96 atoms whose images lie 10.7 Å apart. There, at one mean-value k-point, away from Γ, VASP relaxed four defect structures with PBEsol, and then, with r²SCAN, the best at each charge that the defect held. A relaxation stops, often at its first step in the second functional, once it is predicted to gain under 4 meV more in the first or 8 meV in the second, and that gain is counted. One that runs out of steps may have up to 50 meV left. The size correction (after Kumagai and Oba) uses a static permittivity of 7.0 to 15.1 by axis.", "Only its likeliest places were calculated, so a lower one may have been missed.", "The remaining notes are on the crystal's structure and ground state.", "The gap in r²SCAN is typically 20 to 30% too narrow, by our tests."], "caution": "Some of these results are doubtful; see the notes after them.", "structure": {"cell": {"a": 13.113, "b": 9.119, "c": 5.617, "beta": 104.78}, "sites": [["Ca", "4e", 0, 0.2066, 0.25], ["Ga", "8f", 0.121, 0.4365, 0.7447], ["Ga", "8f", 0.16, 0.0852, 0.8134], ["O", "4e", 0, 0.464, 0.25], ["O", "8f", 0.1136, 0.25, 0.6355], ["O", "8f", 0.1141, 0.0659, 0.0935], ["O", "8f", 0.1929, 0.4384, 0.0801]], "relaxed_in": "r²SCAN", "starting_structure": "a measured one from the Crystallography Open Database"}, "values": {"stable_charges": null, "transition_levels": null, "formation_energy_with_fermi_level_at_valence_band_top_eV": null, "formation_energy_with_fermi_level_in_mid_gap_eV": null}, "ground_state": {"method": "r²SCAN", "program": "our DFT code", "energy_above_hull_meV_per_atom": 0, "magnetic_order": "none"}, "notes_on_the_results": {"notes": ["The band edges are HSE06's, by our DFT code, 4.5 eV apart. Aligned by the mean electrostatic potential, HSE06's valence-band top lies 0.79 eV below r²SCAN's, and its conduction-band bottom 0.38 eV above r²SCAN's, whose gap is 3.30 eV with the supercell's settings. Unless it is said below, a deep level stays put while those edges move, so its depth changes by that edge's shift.", "The defect's levels aren't settled, since at a charge of +2 and 0 the whole cell rearranged. Started from the same rearrangement, the perfect supercell gains nothing that matters in PBEsol, so the rearrangement is the defect's own, and reaches too far for this cell.", "These further numbers aren't settled. A state at a charge of +2 isn't counted, since the whole cell rearranged. r²SCAN has only that state, and so no level. The formation energy in mid-gap is then −1.13 eV, under the conditions of growth that favour the defect most."], "on_the_method": {"known_error": "This sort of defect wasn't checked systematically, but donors' levels deeper than 0.1 eV were 0.4 eV from measured ones on average, and anion vacancies' 0.6 eV; formation energies were 0.5 eV off for Schottky and Frenkel pairs, nearly all in halides, and a like calculation of neutral oxygen vacancies was 0.8 eV off."}}, "run_times": {"this_property": ["Our DFT code, r²SCAN single point (24 atoms, 32 k-points): 11 s on 4 vCPUs (Intel Xeon 6975P-C).", "Our DFT code, HSE06 single point with band energies (24 atoms, 24 k-points, bands at 1 k-point): 82 s on 16 vCPUs (AMD EPYC).", "Our DFT code, r²SCAN single point with band energies (24 atoms, 60 k-points, bands at 4 k-points): 18 s on 4 vCPUs (Intel Xeon 6975P-C).", "Our DFT code, r²SCAN DFPT Γ-point phonons, permittivity and Born charges with their ground state (24 atoms, 32 k-points, further k-points of its own for the field's response): 77 s on 16 vCPUs (AMD EPYC).", "pydefect, finite-size charge corrections, 3 runs: 2 to 3 s each on 4 vCPUs, summing to 7 s.", "Its runs, timed or not, include those on the perfect crystal, and any on an element, but not those behind its hull of competing phases."]}}